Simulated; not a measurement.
{"series": "recombinative desorption, as the reaction changes (crystal: GaAs; face: (110); cover of the other sites: none; site: two bonded surface atoms; site's atoms: Ga and N)", "what_changes": "the reaction", "about": "These values are gathered from the members' own records, and the series may have further members that aren't given here. A pair of members is compared in the methods that have both. The methods disagree on it if two put it in opposite orders, each by more than any stated margin, and it's otherwise too close to tell if one is within that margin. Signs are counted likewise. A percentage is null where the mean size is within the margin. Agreement between methods doesn't show that they're right.", "quantities": [{"quantity": "the barrier from the lowest earlier minimum on the surface to the saddle, in eV", "methods_and_checks": ["Plane-wave PAW DFT on slabs in the DFT code, with no zero-point terms. A learned potential proposed the structures, r²SCAN+rVV10 converged them, and any other method is a single point on those. This sort of step missed our check against measurements. Against 6 measured barriers to the desorption of H₂ from Si, Ge and diamond, and of HCl and HBr from Ge, with zero-point terms added and the lowest of our mechanisms for each, r²SCAN+rVV10 was off by 0.33 eV on average (15% of their mean size), and too high in 4. On the same structures the error was 0.34 eV (15%) in HSE06-D3(BJ), 0.43 eV (19%) in rev-vdW-DF2, 0.49 eV (21%) in RPBE. Of 8 differences over 0.3 eV between those cases, r²SCAN+rVV10 had the right sign in 8, and was off by 0.63 eV (39%) on average. Most of the references rest on desorption peaks with an assumed prefactor, and are uncertain by about 15%. The largest misses, on diamond, are each for one mechanism. RPBE has no dispersion term, so can put a state that dispersion binds, as it does a large adsorbed molecule, far too high. The methods' agreement is therefore also counted without it."], "members": [{"member": "CH₃* + H* → CH₄(g), at two bonded surface atoms (Ga–CH₃ and N–H)", "r²SCAN+rVV10": 2.02, "HSE06-D3(BJ)": 2.09, "rev-vdW-DF2": 1.97, "RPBE": 2.01, "ωB97M-V": 2.26}, {"member": "H* + H* → H₂(g), at two bonded surface atoms (Ga–H and N–H)", "r²SCAN+rVV10": 1.96, "HSE06-D3(BJ)": 2.03, "rev-vdW-DF2": 1.89, "RPBE": 1.93, "ωB97M-V": 2.21}], "agreement": {"margin": 0.03, "all methods but RPBE": {"on_each_member's_sign": {"agree": 2, "disagree": 0}, "on_each_pair's_order": {"agree": 1, "disagree": 0}}, "all methods": {"on_each_member's_sign": {"agree": 2, "disagree": 0}, "on_each_pair's_order": {"agree": 1, "disagree": 0}}, "HSE06-D3(BJ) against r²SCAN+rVV10": {"on_each_member's_sign": {"agree": 2, "disagree": 0}, "on_each_pair's_order": {"agree": 1, "disagree": 0}, "mean_difference": 0.07, "mean_absolute_difference_as_percent_of_the_mean_size": 3.5, "mean_absolute_difference_in_changes_between_members_as_percent_of_their_mean_size": 0.0}, "rev-vdW-DF2 against r²SCAN+rVV10": {"on_each_member's_sign": {"agree": 2, "disagree": 0}, "on_each_pair's_order": {"agree": 1, "disagree": 0}, "mean_difference": -0.06, "mean_absolute_difference_as_percent_of_the_mean_size": 3.0, "mean_absolute_difference_in_changes_between_members_as_percent_of_their_mean_size": 33.3}, "ωB97M-V against r²SCAN+rVV10": {"on_each_member's_sign": {"agree": 2, "disagree": 0}, "on_each_pair's_order": {"agree": 1, "disagree": 0}, "mean_difference": 0.245, "mean_absolute_difference_as_percent_of_the_mean_size": 12.3, "mean_absolute_difference_in_changes_between_members_as_percent_of_their_mean_size": 16.7}, "RPBE against r²SCAN+rVV10": {"on_each_member's_sign": {"agree": 2, "disagree": 0}, "on_each_pair's_order": {"agree": 1, "disagree": 0}, "mean_difference": -0.02, "mean_absolute_difference_as_percent_of_the_mean_size": 1.0, "mean_absolute_difference_in_changes_between_members_as_percent_of_their_mean_size": 33.3}}}, {"quantity": "the largest rise on the whole way from the reactants to the products, any desorption included, in eV", "methods_and_checks": ["Plane-wave PAW DFT on slabs in the DFT code, with no zero-point terms. A learned potential proposed the structures, r²SCAN+rVV10 converged them, and any other method is a single point on those. This sort of step missed our check against measurements. Against 6 measured barriers to the desorption of H₂ from Si, Ge and diamond, and of HCl and HBr from Ge, with zero-point terms added and the lowest of our mechanisms for each, r²SCAN+rVV10 was off by 0.33 eV on average (15% of their mean size), and too high in 4. On the same structures the error was 0.34 eV (15%) in HSE06-D3(BJ), 0.43 eV (19%) in rev-vdW-DF2, 0.49 eV (21%) in RPBE. Of 8 differences over 0.3 eV between those cases, r²SCAN+rVV10 had the right sign in 8, and was off by 0.63 eV (39%) on average. Most of the references rest on desorption peaks with an assumed prefactor, and are uncertain by about 15%. The largest misses, on diamond, are each for one mechanism. RPBE has no dispersion term, so can put a state that dispersion binds, as it does a large adsorbed molecule, far too high. The methods' agreement is therefore also counted without it."], "members": [{"member": "CH₃* + H* → CH₄(g), at two bonded surface atoms (Ga–CH₃ and N–H)", "r²SCAN+rVV10": 2.02, "HSE06-D3(BJ)": 2.09, "rev-vdW-DF2": 1.97, "RPBE": 2.01, "ωB97M-V": 2.26}, {"member": "H* + H* → H₂(g), at two bonded surface atoms (Ga–H and N–H)", "r²SCAN+rVV10": 1.96, "HSE06-D3(BJ)": 2.03, "rev-vdW-DF2": 1.89, "RPBE": 1.93, "ωB97M-V": 2.21}], "agreement": {"margin": 0.03, "all methods but RPBE": {"on_each_member's_sign": {"agree": 2, "disagree": 0}, "on_each_pair's_order": {"agree": 1, "disagree": 0}}, "all methods": {"on_each_member's_sign": {"agree": 2, "disagree": 0}, "on_each_pair's_order": {"agree": 1, "disagree": 0}}, "HSE06-D3(BJ) against r²SCAN+rVV10": {"on_each_member's_sign": {"agree": 2, "disagree": 0}, "on_each_pair's_order": {"agree": 1, "disagree": 0}, "mean_difference": 0.07, "mean_absolute_difference_as_percent_of_the_mean_size": 3.5, "mean_absolute_difference_in_changes_between_members_as_percent_of_their_mean_size": 0.0}, "rev-vdW-DF2 against r²SCAN+rVV10": {"on_each_member's_sign": {"agree": 2, "disagree": 0}, "on_each_pair's_order": {"agree": 1, "disagree": 0}, "mean_difference": -0.06, "mean_absolute_difference_as_percent_of_the_mean_size": 3.0, "mean_absolute_difference_in_changes_between_members_as_percent_of_their_mean_size": 33.3}, "ωB97M-V against r²SCAN+rVV10": {"on_each_member's_sign": {"agree": 2, "disagree": 0}, "on_each_pair's_order": {"agree": 1, "disagree": 0}, "mean_difference": 0.245, "mean_absolute_difference_as_percent_of_the_mean_size": 12.3, "mean_absolute_difference_in_changes_between_members_as_percent_of_their_mean_size": 16.7}, "RPBE against r²SCAN+rVV10": {"on_each_member's_sign": {"agree": 2, "disagree": 0}, "on_each_pair's_order": {"agree": 1, "disagree": 0}, "mean_difference": -0.02, "mean_absolute_difference_as_percent_of_the_mean_size": 1.0, "mean_absolute_difference_in_changes_between_members_as_percent_of_their_mean_size": 33.3}}}, {"quantity": "the reaction energy, in eV", "methods_and_checks": ["Plane-wave PAW DFT on slabs in the DFT code, with no zero-point terms. A learned potential proposed the structures, r²SCAN+rVV10 converged them, and any other method is a single point on those. This sort of step missed our check against measurements. Against 6 measured barriers to the desorption of H₂ from Si, Ge and diamond, and of HCl and HBr from Ge, with zero-point terms added and the lowest of our mechanisms for each, r²SCAN+rVV10 was off by 0.33 eV on average (15% of their mean size), and too high in 4. On the same structures the error was 0.34 eV (15%) in HSE06-D3(BJ), 0.43 eV (19%) in rev-vdW-DF2, 0.49 eV (21%) in RPBE. Of 8 differences over 0.3 eV between those cases, r²SCAN+rVV10 had the right sign in 8, and was off by 0.63 eV (39%) on average. Most of the references rest on desorption peaks with an assumed prefactor, and are uncertain by about 15%. The largest misses, on diamond, are each for one mechanism. RPBE has no dispersion term, so can put a state that dispersion binds, as it does a large adsorbed molecule, far too high. The methods' agreement is therefore also counted without it."], "members": [{"member": "CH₃* + H* → CH₄(g), at two bonded surface atoms (Ga–CH₃ and N–H)", "r²SCAN+rVV10": 0.91, "HSE06-D3(BJ)": 0.99, "rev-vdW-DF2": 0.75, "RPBE": 0.41, "ωB97M-V": 1.01}, {"member": "H* + H* → H₂(g), at two bonded surface atoms (Ga–H and N–H)", "r²SCAN+rVV10": 1.18, "HSE06-D3(BJ)": 1.27, "rev-vdW-DF2": 1.02, "RPBE": 0.89, "ωB97M-V": 1.29}], "agreement": {"margin": 0.03, "all methods but RPBE": {"on_each_member's_sign": {"agree": 2, "disagree": 0}, "on_each_pair's_order": {"agree": 1, "disagree": 0}}, "all methods": {"on_each_member's_sign": {"agree": 2, "disagree": 0}, "on_each_pair's_order": {"agree": 1, "disagree": 0}}, "HSE06-D3(BJ) against r²SCAN+rVV10": {"on_each_member's_sign": {"agree": 2, "disagree": 0}, "on_each_pair's_order": {"agree": 1, "disagree": 0}, "mean_difference": 0.085, "mean_absolute_difference_as_percent_of_the_mean_size": 8.1, "mean_absolute_difference_in_changes_between_members_as_percent_of_their_mean_size": 3.7}, "rev-vdW-DF2 against r²SCAN+rVV10": {"on_each_member's_sign": {"agree": 2, "disagree": 0}, "on_each_pair's_order": {"agree": 1, "disagree": 0}, "mean_difference": -0.16, "mean_absolute_difference_as_percent_of_the_mean_size": 15.3, "mean_absolute_difference_in_changes_between_members_as_percent_of_their_mean_size": 0.0}, "ωB97M-V against r²SCAN+rVV10": {"on_each_member's_sign": {"agree": 2, "disagree": 0}, "on_each_pair's_order": {"agree": 1, "disagree": 0}, "mean_difference": 0.105, "mean_absolute_difference_as_percent_of_the_mean_size": 10.0, "mean_absolute_difference_in_changes_between_members_as_percent_of_their_mean_size": 3.7}, "RPBE against r²SCAN+rVV10": {"on_each_member's_sign": {"agree": 2, "disagree": 0}, "on_each_pair's_order": {"agree": 1, "disagree": 0}, "mean_difference": -0.395, "mean_absolute_difference_as_percent_of_the_mean_size": 37.8, "mean_absolute_difference_in_changes_between_members_as_percent_of_their_mean_size": 77.8}}}]}